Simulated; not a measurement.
{"formula": "Rh2IrAl", "space_group": "I4/mmm", "property": "Mössbauer parameters", "of": {"nucleus": "193Ir"}, "method": {"name": "r²SCAN", "program": "dft", "known_error": "These runs use's own PAW data, which differ from the ground state's."}, "notes": ["Spin–orbit coupling is left out, which can move the gradients at and beside Ir. In our tests it moved some heavy elements' by next to nothing, and Bi's in Bi₂Se₃ by over half.", "The line was fitted to shifts from −2.26 to +0.26 mm/s, so one outside that range may be further off."], "values": {"sites": {"Ir": {"isomer_shift_mm_per_s": 0.37, "quadrupole_splitting_mm_per_s": -0.33, "Vzz_1e21_V_per_m2": -2.16, "asymmetry": 0, "Vzz_axis": "along c"}}}, "structure": {"cell": {"a": 3.82, "c": 7.543}, "sites": [["Rh", "4d", 0, 0.5, 0.25], ["Ir", "2a", 0, 0, 0], ["Al", "2b", 0, 0, 0.5]], "relaxed_in": "r²SCAN", "starting_structure": "a calculated one from the Alexandria database"}, "ground_state": {"method": "r²SCAN", "program": "dft", "energy_above_hull_meV_per_atom": 90, "magnetic_order": "none"}, "notes_on_the_results": {"notes": ["The parameters are for atoms at rest. Velocities are for the γ ray of 73 keV. The splitting has the sign of eQVzz, for the ground level's tabulated quadrupole moment Q of +751 mb (Stone, IAEA, INDC(NDS)-0833, 2021).", "By Löwdin's projections in the DFT code, Ir's d orbitals hold 7.90 electrons, and dxy + dx²−y² − (dxz + dyz)/2 − dz² is +0.04, with z along the axis of Vzz. These counts move charge from anions to cations, so they compare only between sites with like neighbours, and to about 0.03 electron. A positive imbalance makes Vzz more positive, but uneven p orbitals, which aren't counted, often outweigh it.", "The isomer shift is against Ir metal, from the density at the nucleus by a straight line that is fitted to the measured shifts of 7 sites. So few sites make the known error itself unsure, and five of them are complex ions, which we calculated in salts of our own choice."]}, "run_times": {"this_property": ["r²SCAN single point with electric field gradients (4 atoms, 18,000 k-points): 95 s on 4 vCPUs (Intel Xeon).", "r²SCAN single point with electric field gradients on a coarser k-mesh as a check (4 atoms, 6,615 k-points): 23 s on 4 vCPUs (Intel Xeon).", "r²SCAN single point (4 atoms, 3,888 k-points): 25 s on 4 vCPUs (Intel Xeon).", "Together these used 9.5 vCPU-minutes."]}}